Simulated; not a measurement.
{"formula": "C2H2N6", "space_group": "P2_1/c", "property": "effective masses", "method": {"name": "r²SCAN+rVV10 without spin–orbit coupling or phonons, as the bare bands' conductivity masses, averaged over each edge's carriers at 300 K", "program": "The DFT code and BoltzTraP2 26.3.1", "known_error": "We have no test on crystals of molecules or on bands as narrow as its electrons', whose masses depend strongly on the functional, and whose real carriers often hop as small polarons."}, "notes": ["A carrier's mass is the harmonic mean over directions.", "The distance to the next band is the least at one k-point, among the states within 0.1 eV of the edge.", "Values are capped at 50 mₑ. A heavier mass is only rough, and the interpolation's noise can make it far too light.", "Coordinates of k are in the reciprocal axes of the conventional cell.", "The remaining notes are on the crystal's structure and ground state.", "In a crystal of molecules, the gap in r²SCAN+rVV10 was typically 35 to 45% narrower than by G₀W₀ in our tests."], "values": {"electron_mass_mₑ": 6.0, "electron_masses_by_direction_mₑ": {"at 15° from c": 4.1, "along b": 6.0, "at 15° from the normal to the bc plane": 12}, "electron_density_of_states_mass_mₑ": 7.0, "effective_density_of_conduction_states_at_300_K_per_cm3": 4.7e+20, "conduction_bottom_at": "zone-boundary point k = (0.5, 0, 0)", "distance_to_the_next_conduction_band_eV": 0.0, "hole_mass_mₑ": 2.9, "hole_masses_by_direction_mₑ": {"at 4° from a": 1.1, "at 4° from the normal to the ab plane": 9.0, "along b": "over 50"}, "hole_density_of_states_mass_mₑ": 7.1, "effective_density_of_valence_states_at_300_K_per_cm3": 4.7e+20, "valence_top_at": "Γ", "distance_to_the_next_valence_band_eV": 0.0}, "structure": {"cell": {"a": 3.461, "b": 11.867, "c": 5.154, "beta": 117.92}, "sites": [["C", "4e", 0.013, 0.0101, 0.136], ["H", "4e", 0.0143, 0.1779, 0.3114], ["N", "4e", 0.0169, 0.6675, 0.5927], ["N", "4e", 0.0306, 0.5879, 0.7749], ["N", "4e", 0.0099, 0.1232, 0.1553]], "relaxed_in": "r²SCAN+rVV10", "starting_structure": "a measured one from the Crystallography Open Database"}, "ground_state": {"method": "r²SCAN+rVV10", "program": "dft", "energy_above_hull_meV_per_atom": 412, "magnetic_order": "none"}, "notes_on_the_results": {"notes": ["Holes, whose edge lies at Γ: 1.08 mₑ at 4° from a, 8.98 at 4° from the normal to the ab plane and 91 along b, with a harmonic mean of 2.86. Their density-of-states mass, with all bands and valleys, is 7.07 mₑ. At the edge's own wavevector, the next band lies 0.01 eV lower. Among the states within 0.1 eV of the edge, that vertical distance falls to zero.", "The remaining notes are on the crystal's structure and ground state.", "Its volume ends 6% smaller than in the measured structure from which it began. The calculation leaves out thermal and zero-point expansion."]}, "run_times": {"this_property": ["r²SCAN+rVV10 single point with band energies, 5 runs (20 atoms, 60 k-points): from 9 s (bands at 100 k-points) to 16 s (bands at 292 k-points) on 16 vCPUs, summing to 57 s.", "BoltzTraP2, band interpolation and Boltzmann transport (20 atoms, 4 bands, 603 irreducible k-points): 9 s on 4 vCPUs (AMD EPYC).", "Together these used 16 vCPU-minutes."]}}